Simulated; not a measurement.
{"formula": "SrCaSi", "space_group": "Pnma", "property": "point defect", "of": {"defect": "La on Ca's site"}, "method": {"name": "r²SCAN supercell at one k-point, searched from several starting structures in PBEsol, corrected for its size, and set against HSE06's band edges", "program": "VASP 6.6.1, with our DFT code for the band edges and the permittivity, and pydefect 0.10.1 for the correction", "known_error": "Twenty donors' levels were 0.15 eV from measured ones on average, but the seven deeper than 0.1 eV were 0.4 off and the worst 1.4; formation energies were 0.5 eV off for Schottky and Frenkel pairs, nearly all in halides, and a like calculation of neutral oxygen vacancies was 0.8 eV off."}, "notes": ["Charges from +1 to −1 were calculated, in a supercell of 48 atoms whose images lie 12.2 Å apart. There, at one mean-value k-point, away from Γ, VASP relaxed ten defect structures with PBEsol, and then, with r²SCAN, the best at each charge that the defect held. A relaxation stops, often at its first step in the second functional, once it is predicted to gain under 4 meV more in the first or 8 meV in the second, and that gain is counted. One that runs out of steps may have up to 50 meV left. The size correction (after Kumagai and Oba) uses a static permittivity of 23 to 26 by axis.", "Only the nearest neighbours are listed, so longer bonds may be left out."], "caution": "Some of these results are doubtful; see the notes after them.", "structure": {"cell": {"a": 8.098, "b": 4.933, "c": 9.097}, "sites": [["Sr", "4c", 0.0222, 0.25, 0.1794], ["Ca", "4c", 0.1475, 0.25, 0.5744], ["Si", "4c", 0.2681, 0.25, 0.895]], "relaxed_in": "r²SCAN", "starting_structure": "a measured one from the Crystallography Open Database"}, "values": {"host_band_gap_eV": 0.86, "stable_charges": [1, 0], "further_charges_may_be_stable": true, "transition_levels": [{"charges": "+1/0", "above_valence_band_eV": 0.85, "below_conduction_band_eV": 0.01, "kind": "shallow donor"}], "formation_energy_with_fermi_level_at_valence_band_top_eV": {"+1": -0.54, "0": 0.31}, "formation_energy_with_fermi_level_in_mid_gap_eV": -0.11, "growth_for_these_energies": {"favours_the_defect": "most", "chemical_potentials_from_elements_at_0_K_eV": {"La": -0.36, "Ca": -0.25}, "in_equilibrium_with": ["elemental Sr", "solid Sr₂Si from the Materials Project", "solid CaLa₂Si₂ (structure by analogy)"]}}, "ground_state": {"method": "r²SCAN", "program": "our DFT code", "energy_above_hull_meV_per_atom": 0, "magnetic_order": "none"}, "notes_on_the_results": {"notes": ["Aligned by the mean electrostatic potential, HSE06's valence-band top lies 0.15 eV below r²SCAN's, and its conduction-band bottom 0.01 eV above r²SCAN's, whose gap is 0.69 eV with the supercell's settings. Unless it is said below, a deep level stays put while those edges move, so its depth changes by that edge's shift.", "The level (+1/0) is shallow: no deeper state of its electron was found by a search that began in PBEsol, and a hydrogen-like model with a calculated band mass of 0.28 free-electron masses binds it by under 0.01 eV.", "At a charge of +1, it has 4 Si at 3.03 Å, 2 Sr at 3.64 Å and 2 Ca at 3.77 Å, where Ca had 4 Si at 3.04 to 3.09 Å, 2 Sr at 3.60 Å and 2 Ca at 3.69 Å.", "Where La has a partly filled d or f shell, its levels are less sure, since r²SCAN misplaces such a shell. At a charge of −1 the extra electrons spread widely from each of the search's usual starting structures that settled in PBEsol, whose conduction band lies too low. So four distorted starting structures were relaxed again at a k-point where that band lies 0.13 eV higher. None gave a settled structure with those electrons localised in the gap. A DX centre isn't ruled out.", "With the Fermi level less than 0.54 eV above the valence-band top its energy is below zero, so it would form until it had pushed the Fermi level back.", "The remaining notes are on the crystal's structure and ground state.", "At its size, the gap in r²SCAN is typically 20 to 40% too narrow, by our tests, and can be under half the real one."]}, "run_times": {"this_property": ["Our DFT code, r²SCAN single point (12 atoms, 45 k-points): 8 s on 4 vCPUs (AMD EPYC).", "Our DFT code, HSE06 single point with band energies (12 atoms, 54 k-points, bands at 3 k-points): 2.5 min on 16 vCPUs (AMD EPYC).", "Our DFT code, r²SCAN single point with band energies (12 atoms, 54 k-points, bands at 4 k-points): 9 s on 4 vCPUs (AMD EPYC).", "Our DFT code, r²SCAN DFPT Γ-point phonons, permittivity and Born charges with their ground state (12 atoms, 108 k-points, 500-point k-mesh for the density and further k-points of its own for the field's response): 2.3 min on 16 vCPUs (AMD EPYC).", "pydefect, finite-size charge corrections, 9 runs: 2 s each on 4 vCPUs (AMD EPYC), summing to 18 s.", "Its runs, timed or not, include those on the perfect crystal, and any on an element, but not those behind its hull of competing phases."]}}